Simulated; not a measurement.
{"formula": "Ba2AgAu4Si3", "space_group": "P-4m2", "property": "optical response and colour of a metal", "method": {"name": "r²SCAN", "program": "dft", "known_error": "In our tests on 21 metals, its reflectance near 633 nm missed the measured one by 4 percentage points in the median, but by 19 to 28 in copper, TiN and AuAl₂, and in an earlier test by 38 in VN."}, "notes": ["The spectrum is that of independent particles, without local fields or spin–orbit coupling. The free electrons' damping isn't calculated, but taken as 0.1 eV. The transitions between bands are smeared by 0.1 eV, and their lifetimes, which would smooth peaks and dips, are left out.", "A reflectance is a flat surface's at normal incidence, and the colour is that of its mirror reflection in daylight. They and ε are means over polarisations. The film is free-standing and has that mean ε, and the sunlight is AM1.5G. The sphere is far smaller than the wavelength, and a value for a range is a mean over photon energy.", "r²SCAN puts the filled d bands of Au too high, so any transitions from them begin too low, in a true metal by some tenths of an eV.", "The lowest plasmon is taken as the first energy at which ε₁ rises through zero with an ε₂ under 2, or under 5 if that zero is sharp. The strongest peak of energy loss can lie far higher. Over 8 eV ε₁ often grazes zero, so the plasmon can be many eV wide, and another zero could have counted. Its energy hasn't been tested against measurement."], "structure": {"cell": {"a": 4.6, "c": 10.38}, "sites": [["Ba", "2g", 0, 0.5, 0.2488], ["Ag", "1a", 0, 0, 0], ["Au", "1c", 0.5, 0.5, 0.5], ["Au", "1d", 0, 0, 0.5], ["Au", "2g", 0, 0.5, 0.8626], ["Si", "1b", 0.5, 0.5, 0], ["Si", "2g", 0, 0.5, 0.6206]], "relaxed_in": "r²SCAN", "starting_structure": "a calculated one from the Alexandria database"}, "values": {"unscreened_plasma_energy_of_free_electrons_eV": 4.29, "least_unscreened_plasma_energy_over_polarisations_eV": 3.3, "polarisation_of_plasmon_and_onset": "across c", "lowest_plasmon_eV": 11.83, "interband_onset_eV": null, "reflectance_percent": {"450 nm": 50, "550 nm": 58, "633 nm": 54, "650 nm": 54}, "permittivity_at_633_nm": {"ε1": 0.14, "ε2": 17}, "interband_ε2": {"0.5 eV": 68, "0.75 eV": 30, "1 eV": 20, "1.25 eV": 17, "1.5 eV": 15, "2 eV": 18, "3 eV": 8.1, "5 eV": 6.0}, "colour_CIELAB": {"L*": 80, "a*": -6, "b*": 5, "C*": 8}, "sunlight_absorbed_by_an_opaque_piece_percent": 42, "daylight_through_a_10_nm_film_percent": 25, "width_of_hyperbolic_range_eV": 0.0, "absorption_of_a_small_sphere_in_water_um2_per_um3": {"400 to 700 nm": 22, "700 to 1350 nm": 7.3}, "mean_interband_ε2_from_800_to_2500_nm": 26}, "ground_state": {"method": "r²SCAN", "program": "dft", "energy_above_hull_meV_per_atom": 67, "magnetic_order": "none"}, "notes_on_the_results": {"notes": ["The free electrons' plasma energy is 4.29 eV (4.7 across c and 3.3 along c). The plasmon is given for light polarised across c, where the crystal conducts best. That polarisation's ε₁ first rises through zero at 1.47 eV, but with an ε₂ of 15 that is too damped to count as a plasmon. The lowest zero that is sharp, or has little loss, is the plasmon at 11.83 eV.", "For light polarised across c, the ε₂ of the transitions between bands is already over 1 at 0.3 eV, the lowest energy that is looked at, so no onset is given. A clear window, in which it stays under 1 just above the plasmon, is looked for only where the plasmon lies under 5 eV.", "At 633 nm, by axis, ε is 4.6 + 19i across c and −8.7 + 14i along c. Depending on the polarisation, it reflects 50% across c and 63% along c, a contrast of 14 points by the unrounded values.", "The absorption of a small sphere of it in water has no strong, clear peak between 0.5 and 5 eV, but rises to 64 μm² per μm³ by 5 eV. The sphere's plasmon needs ε₁ near −3.5 and a small ε₂.", "From 4.10 eV to 5.32 eV, ε₁ is negative for one polarisation and positive for another, and that is the widest of several such stretches. But to count as hyperbolic it has to be larger in size than ε₂ in both, and no such range is 0.05 eV wide. Within that stretch it comes nearest at 4.45 eV, where ε is −0.52 + 5.5i across c and 0.62 + 6.4i along c."]}, "run_times": {"this_property": ["r²SCAN single point with independent-particle optics (10 atoms, 294 k-points, 147-point k-mesh for the optics, 139 bands, k·p interpolation between the k-points): 88 s on 4 vCPUs (AMD EPYC)."]}}